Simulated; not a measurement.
{"formula": "EuICl", "space_group": "Pnma", "property": "Mössbauer parameters", "of": {"nucleus": "151Eu"}, "method": {"name": "r²SCAN+rVV10", "program": "dft", "known_error": "In our tests its isomer shifts missed 26 measured ones by 1.3 mm/s on average, of a range of 14."}, "notes": ["The parameters are for atoms at rest. Velocities are for the γ ray of 21.54 keV. The coupling is eQVzz, for the ground level's tabulated quadrupole moment Q of +903 mb (Stone, IAEA, INDC(NDS)-0833, 2021).", "The isomer shift is against EuF₃, from the density at the nucleus by a straight line that is fitted to the measured shifts of 26 sites. It spreads the shifts of Eu(II) about half as widely again as they are measured. For Eu(III) it has held only in oxides and a fluoride. Beside Cl and Br, r²SCAN left that ion partly divalent, and its shift 4 mm/s too low. We haven't compared this nucleus's calculated couplings with measured ones.", "Spin–orbit coupling is left out, which can move the gradients at and beside Eu and I. In our tests it moved some heavy elements' by next to nothing, and Bi's in Bi₂Se₃ by over half.", "The gradients are those of the magnetic state, whose order, uneven filling of the orbitals or slight distortion can give a site a gradient or an asymmetry that the structure's symmetry forbids.", "The line was fitted to shifts from −13.6 to +0.8 mm/s, so one outside that range may be further off.", "The remaining notes are on the crystal's structure and ground state.", "r²SCAN can make the volume of a compound of divalent Eu 5% too small.", "r²SCAN puts europium's filled 4f states too high, so the real gap may be much wider than r²SCAN's.", "With spin–orbit coupling a gap in r²SCAN+rVV10 is usually too narrow, so it needn't be nearer the real one than the gap without.", "r²SCAN+rVV10 can choose the wrong magnetic order, or give one to a crystal that really has none."], "values": {"sites": {"Eu": {"isomer_shift_mm_per_s": -14.5, "quadrupole_coupling_mm_per_s": 3.5, "Vzz_1e21_V_per_m2": 2.79, "asymmetry": 0.11, "Vzz_axis": "at 72° to its shortest bond (to Cl)"}}}, "structure": {"cell": {"a": 8.128, "b": 4.646, "c": 9.375}, "sites": [["Eu", "4c", 0.2165, 0.25, 0.1227], ["I", "4c", 0.4741, 0.25, 0.8312], ["Cl", "4c", 0.3566, 0.25, 0.4359]], "relaxed_in": "r²SCAN+rVV10", "starting_structure": "a calculated one from the Materials Project"}, "ground_state": {"method": "r²SCAN+rVV10", "program": "dft", "energy_above_hull_meV_per_atom": 0, "magnetic_order": "ferromagnetic"}, "notes_on_the_results": {"notes": ["No hyperfine field is given, since in our tests at Eu and Gd its contact part was 3 to 8 times the whole measured field."]}, "run_times": {"this_property": ["r²SCAN+rVV10 single point with electric field gradients (12 atoms, 112 k-points, spin-polarised): 54 s on 16 vCPUs (Intel Xeon)."]}}